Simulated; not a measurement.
{"formula": "GaAlP2", "space_group": "I-42d", "property": "surface energy and band edges", "of": {"face": "(1 1 0)", "termination": "GaAlP2, with GaAlP2 at 1.93 Å beneath it as cut"}, "method": {"name": "r²SCAN on a slab, with HSE06 for the band edges that are marked so", "program": "dft", "known_error": "In our tests on ten faces, ionisation energies were on average 0.4 eV off in HSE06 and 0.8 in r²SCAN, and up to 1.1 and 1.7 too low (MgO), and seven faces' affinities 0.3 and 0.4 eV off on average, and up to 0.9 and 1.2; the surface energy is untested."}, "notes": ["The band edges are the crystal's own, and leave out the face's states in the gap.", "The cut breaks 4.7 Al–P (2.37 Å) and 4.7 Ga–P (2.37 Å) bonds per nm², for the two new faces together.", "The slab is bare and stoichiometric. A learned potential (PET-OMat) chose its cut and starting positions, from which r²SCAN relaxed it, with its middle held. A reconstruction may have been missed.", "The remaining notes are on the crystal's structure and ground state.", "The gap in r²SCAN is typically 20 to 30% too narrow, by our tests."], "values": {"surface_energy_J_per_m2": 0.98, "ionisation_energy_eV": 5.74, "electron_affinity_eV": 3.83, "ionisation_energy_hse06_eV": 5.99, "electron_affinity_hse06_eV": 3.71, "gap_at_face_eV": 1.47, "empty_surface_states_below_conduction_bottom_eV": 0.44, "tensile_surface_stress_averaged_over_directions_N_per_m": 0.6, "outer_atoms_move_out_from_slab_middle_A": {"P": 0.18, "Ga": -0.42, "Al": -0.43}}, "structure": {"cell": {"a": 5.465, "c": 10.935}, "sites": [["Ga", "4a", 0, 0, 0], ["Al", "4b", 0, 0, 0.5], ["P", "8d", 0.2496, 0.25, 0.125]], "relaxed_in": "r²SCAN", "starting_structure": "a calculated one from the Alexandria database", "slab": {"atoms": 40, "thickness_A": 19.3, "surface_cell": {"a": 6.7, "b": 6.7, "gamma": 109.5}}}, "ground_state": {"method": "r²SCAN", "program": "dft", "energy_above_hull_meV_per_atom": 4, "magnetic_order": "none"}, "run_times": {"this_property": ["The learned potential PET-OMat, first guess at the structure, which DFT may not use (8 atoms): 6 s on 4 vCPUs (Intel Xeon).", "The learned potential PET-OMat, screening and relaxations of candidate slabs, 4 runs (at most 128 atoms): from 22 s (1 face) to 4.3 min (13 faces) on 16 vCPUs (Intel Xeon), summing to 6.2 min.", "r²SCAN relaxation in a fixed cell, 6 runs (cell with vacuum): from 13 s (24 atoms, 9 k-points, 4 steps) to 55 s (80 atoms, 6 k-points, 6 steps) on 16 vCPUs (AMD EPYC), summing to 3.2 min.", "r²SCAN single point, 6 runs: from 8 s (8 atoms, 63 k-points) to 25 s (24 atoms, 9 k-points, cell with vacuum) on 4 vCPUs (AMD EPYC), summing to 1.7 min.", "r²SCAN single point, 6 runs (cell with vacuum): from 19 s (40 atoms, 9 k-points) to 42 s (80 atoms, 8 k-points) on 16 vCPUs (AMD EPYC), summing to 2.7 min.", "r²SCAN single point with band energies, 3 runs (cell with vacuum): from 50 s (40 atoms, 9 k-points, bands at 20 k-points) to 1.9 min (80 atoms, 8 k-points, bands at 18 k-points) on 16 vCPUs (AMD EPYC), summing to 3.9 min.", "r²SCAN single point with band energies (8 atoms, 75 k-points, bands at 1 k-point): 6 s on 4 vCPUs (AMD EPYC).", "HSE06 single point with band energies (8 atoms, 75 k-points, bands at 3 k-points): 11 s on 16 vCPUs (AMD EPYC).", "HSE06 single point, 3 runs (cell with vacuum): from 79 s (24 atoms, 4 k-points) to 16 min (48 atoms, 6 k-points) on 16 vCPUs (AMD EPYC), summing to 25 min.", "Together these used 11 vCPU-hours.", "These runs were for 3 cuts of its faces together."]}}